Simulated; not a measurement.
{"fragment": "CH3F", "formula": "CH3F", "face": "C54-TiSi₂(111)", "about": "Part of a network of reactions for the thermal atomic layer deposition of TiSi2 on itself. The slab was cut from the crystal at rev-vdW-DF2's lattice (a = 4.805, b = 8.267, c = 8.541 Å), and is 6.9 Å thick, with its lowest 42% of atoms held and Si outermost. In rev-vdW-DF2 it had the lowest surface energy of 26 endings of 9 low-index faces that aren't polar, each in its smallest cell, at chemical potentials midway between those of the film's equilibria with its two neighbouring solids. In rev-vdW-DF2's tests of this slab with Cl, CO and an adatom, a finer k-mesh than the energies' moved an energy of adsorption by up to 0.01 eV (1.1%), a wider cell (where the site was the same) by 0.006 eV (0.5%), and more held layers by 0.04 eV (3.5%), where the percentages are of those energies' mean size. The film is taken to be this form of the crystal, though it may grow in another, or be amorphous.", "method": "Plane-wave PAW DFT. rev-vdW-DF2 made the structures and vibrations, from starts that learned potentials proposed, and r²SCAN+rVV10, optB88-vdW and RPBE are single points on those structures. optB88-vdW is close kin to rev-vdW-DF2, so their agreement shows little, and RPBE has no dispersion, so it binds large fragments too weakly. A star marks what is adsorbed. Each fragment is alone in its cell on a clean face, where a film that grows is crowded and rough. Energies are electronic, with no zero-point energy unless they say so. The slab is Ti24Si48, with its lowest 30 atoms held, in a cell of 1.36 nm² by 25 Å, with a dipole correction. Its k-mesh is 2×2 shifted for structures and 3×3 for energies, which are extrapolated from a Gaussian smearing of 0.2 eV. Each energy had a search for lower electronic states. rev-vdW-DF2's also tested for a magnet, and the other methods have spin only where it found one. Free molecules and solids were relaxed in rev-vdW-DF2 too, in cells and meshes of their own, and each method has one cutoff for them and the slab. Atoms count as bonded within 1.22 times the sum of their covalent radii plus 0.1 Å, and hollows of different stacking aren't told apart. Wavenumbers are with the slab held still, so by the reduced mass the stretch of a bond to one of its atoms is too low, by up to about half where that atom is much the lighter.", "search": "The learned potential PET-MAD relaxed 40 starts, which were made by docking it at random sites. It then tried 16 changes to the lowest. Another learned potential relaxed 96 more starts. DFT relaxed 5 of the proposed structures.", "known_errors": ["Against 9 binding energies of H, O and small molecules on Ru, Rh and Ir, derived from measurements, the mean absolute error was 0.33 eV (29% of the mean size) in rev-vdW-DF2, 0.49 (43%) in r²SCAN+rVV10, 0.33 (29%) in optB88-vdW and 0.29 (25%) in RPBE. In rev-vdW-DF2, all of them were too strong. RPBE's error is mostly that of NH₃ and two alkanes, which it binds too weakly or not at all. In rev-vdW-DF2, 7 differences between them of over 0.2 eV (0.61 on average) were 25% off, and 100% had the right sign. So rev-vdW-DF2 missed our pass mark (0.2 eV and 25%, with differences under 50% off and 85% right in sign). Trends between faces are barely tested. No measured case had a halogen, a precursor or a large ligand, or was on Mo or a compound.", "A random 75 early fragments were searched again, about three times as hard and from another seed. In rev-vdW-DF2 that found a state over 0.1 eV lower (3% of a mean formation energy) in 6 of them, by at most 0.8 eV. The larger ones among them had had about 50 to 65 starts on PET-MAD, where later ones have 112."], "adsorption_energy_eV": {"reaction": "CH3F(g) → CH3F*", "rev-vdW-DF2": -0.19, "r²SCAN+rVV10": -0.2, "optB88-vdW": -0.23, "RPBE": 0.06, "range": "0.29 eV, 171% of their mean size (0.04 eV without RPBE)", "signs": "differ, but only by RPBE's"}, "formation_energy_eV": {"reaction": "CH4(g) + HF(g) → CH3F* + H2(g)", "rev-vdW-DF2": 0.92, "r²SCAN+rVV10": 1.0, "optB88-vdW": 0.84, "RPBE": 1.27, "range": "0.43 eV, 43% of their mean size (0.16 eV without RPBE)", "signs": "agree"}, "desorption": {"about": "Whole, by detailed balance with an ideal gas, assuming that every collision sticks with no barrier, on 15 sites a nm². It may react sooner. The adsorbate's atoms vibrate harmonically on a rigid slab, with imaginary modes and those under 50 cm⁻¹ raised to that, which understates the entropy of what is loosely bound.", "°C": [200, 300, 400], "rev-vdW-DF2_zero_point_change_on_adsorbing_eV": 0.02, "free_energy_of_adsorption_at_10_Pa_eV": {"rev-vdW-DF2": [0.77, 0.95, 1.14], "r²SCAN+rVV10": [0.76, 0.94, 1.12], "optB88-vdW": [0.72, 0.91, 1.09]}, "log10_rate_constant_per_s": {"rev-vdW-DF2": [12.4, 12.5, 12.6], "r²SCAN+rVV10": [12.2, 12.4, 12.5], "optB88-vdW": [11.9, 12.1, 12.2], "range": [0.5, 0.4, 0.4]}, "unbound_at_this_structure_or_too_weakly_bound_for_a_rate_in": ["RPBE"]}, "in_rev-vdW-DF2": {"bonded": "no bond to the slab", "bonds_to_the_slab_Å": "none, and the nearest contact is 3.16 Å", "own_bonds_Å": {"C1–H2": 1.1, "C1–H3": 1.1, "C1–H4": 1.1, "C1–F5": 1.4}, "bader_charge_e": -0.04, "bader_charges_e": {"C1": 0.54, "H2": 0.02, "H3": 0.03, "H4": 0.02, "F5": -0.66}, "work_function_eV": {"clean": 4.68, "with_it": 4.5}, "largest_move_of_a_slab_atom_Å": 0.02, "wavenumbers_cm-1": "18 43 51 57 79 83 991 1150 1153 1426 1434 1435 2933 3014 3027", "structure_Å": "C1 0.00 0.00 2.96; H2 0.07 1.03 2.58; H3 0.00 -0.01 4.06; H4 0.83 -0.60 2.56; F5 -1.21 -0.56 2.52"}, "run_times": ["a search for a fragment's poses with the learned potential PET-MAD (77 atoms): 214 s on 16 vCPUs (AMD EPYC).", "relaxations with a learned potential, and not DFT (77 atoms): 15 s on one shared H100.", "rev-vdW-DF2 relaxation of a slab, 6 runs (72 to 77 atoms): 25 to 308 s each on 16 vCPUs (AMD EPYC).", "rev-vdW-DF2 single point on a slab, with a search for lower electronic states, 3 runs (72 to 77 atoms): 14 to 476 s each on 16 vCPUs (AMD EPYC).", "r²SCAN+rVV10 single point on a slab, with a search for lower electronic states, 2 runs (72 to 77 atoms): 85 to 200 s each on 16 vCPUs (AMD EPYC).", "optB88-vdW single point on a slab, with a search for lower electronic states, 2 runs (72 to 77 atoms): 27 to 59 s each on 16 vCPUs (AMD EPYC).", "RPBE single point on a slab, with a search for lower electronic states, 2 runs (72 to 77 atoms): 19 to 46 s each on 16 vCPUs (AMD EPYC, Intel Xeon).", "rev-vdW-DF2 force constants of an adsorbate by finite differences in the DFT code (77 atoms): 393 s on 16 vCPUs (AMD EPYC)."]}